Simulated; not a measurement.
{"formula": "Ag2GaBO4", "space_group": "I-4", "property": "point defect", "of": {"defect": "N on O's site"}, "method": {"name": "r²SCAN supercell at one k-point, searched from several starting structures in PBEsol, corrected for its size, and set against HSE06's band edges", "program": "VASP 6.6.1, with our DFT code for the band edges and the permittivity, our DFT code for the search for higher spins, and pydefect 0.10.1 for the correction", "known_error": "Twenty-four acceptors' levels were 0.26 eV from measured ones on average, and mostly too deep; formation energies were 0.5 eV off for Schottky and Frenkel pairs, nearly all in halides, and a like calculation of neutral oxygen vacancies was 0.8 eV off."}, "notes": ["Charges from +1 to −1 were calculated, in a supercell of 64 atoms whose images lie 9.8 Å apart. There, at one mean-value k-point, away from Γ, VASP relaxed nine defect structures with PBEsol, and then, with r²SCAN, the best at each charge that the defect held. A relaxation stops, often at its first step in the second functional, once it is predicted to gain under 4 meV more in the first or 8 meV in the second, and that gain is counted. One that runs out of steps may have up to 50 meV left. The size correction (after Kumagai and Oba) uses a static permittivity of 10.7 to 11.7 by axis.", "Only the nearest neighbours are listed, so longer bonds may be left out.", "The remaining notes are on the crystal's structure and ground state.", "r²SCAN puts Cu's and Ag's filled d levels too high, so such a compound's gap is typically 0.8 to 1.5 eV too narrow, and can close."], "caution": "Some of these results are doubtful; see the notes after them.", "values": {"host_band_gap_eV": 2.07, "stable_charges": null, "transition_levels": [{"charges": "+1/0", "above_valence_band_eV": null, "below_conduction_band_eV": null}, {"charges": "0/-1", "above_valence_band_eV": null, "below_conduction_band_eV": null}], "formation_energy_with_fermi_level_at_valence_band_top_eV": {"+1": null, "0": null, "-1": 6.44}, "formation_energy_with_fermi_level_in_mid_gap_eV": null, "growth_for_these_energies": {"chemical_potentials_from_elements_at_0_K_eV": {"N": -1.03, "O": -0.35}, "in_equilibrium_with": ["the phases into which the crystal would decompose, in its place", "N₂ gas at 1000 K and 1 bar", "solid Ag₃B₅O₉ from the Materials Project", "solid Ag₃O from the Materials Project", "solid AgBO₂ from the Materials Project"]}, "unpaired_electrons": {"+1": null, "0": 1, "-1": 0}}, "structure": {"cell": {"a": 4.894, "c": 7.507}, "sites": [["Ag", "2a", 0, 0, 0], ["Ag", "2c", 0, 0.5, 0.25], ["Ga", "2b", 0, 0, 0.5], ["B", "2d", 0, 0.5, 0.75], ["O", "8g", 0.1277, 0.2842, 0.6385]], "relaxed_in": "r²SCAN", "starting_structure": "a calculated one from the Alexandria database"}, "ground_state": {"method": "r²SCAN", "program": "our DFT code", "energy_above_hull_meV_per_atom": 77, "magnetic_order": "none"}, "notes_on_the_results": {"notes": ["Aligned by the mean electrostatic potential, HSE06's valence-band top lies 0.89 eV below r²SCAN's, and its conduction-band bottom 0.32 eV above r²SCAN's, whose gap is 0.87 eV with the supercell's settings. Unless it is said below, a deep level stays put while those edges move, so its depth changes by that edge's shift.", "At a charge of −1, it has 1 B at 1.51 Å, 1 Ga at 1.84 Å and 2 Ag at 2.18 to 2.22 Å, where O had 1 B at 1.49 Å, 1 Ga at 1.85 Å and 1 Ag at 2.35 Å. At a charge of 0, with one unpaired electron and 43% of the atoms' spin on one N, it has 1 B at 1.55 Å, 1 Ga at 1.90 Å and 2 Ag at 2.22 Å, where O had 1 B at 1.49 Å, 1 Ga at 1.85 Å and 1 Ag at 2.35 Å. At a charge of +1, it has 1 B at 1.57 Å, 1 Ga at 1.93 Å and 3 Ag at 2.22 to 2.33 Å, where O had 1 B at 1.49 Å, 1 Ga at 1.85 Å and 1 Ag at 2.35 Å, and lies 0.4 Å off the site.", "By these energies the crystal can't form from O₂ at 1000 K and 1 bar (−1.10 eV for O), so, of the growths that its competing phases allow, the one that needs the least of that gas is taken, whether or not it is the best. These energies put the crystal 77 meV per atom above its competing phases of other formulas, so it is taken as level with them, which narrows the chemical potentials' range or fixes them.", "Where a closed shell's last filled and first empty orbitals lay close in energy and were at least partly localised, our DFT code relaxed it in r²SCAN both without spin and as a triplet. For the charge of +1, where they lay 0.22 eV apart, the triplet was then relaxed in VASP too, and there it lies 0.76 eV higher than the closed shell once the spread carriers have moved with the band edges (0.12 eV lower before). So the spin at +1 is unsure in r²SCAN. No state with opposed spins and no net moment was sought.", "The following capture's numbers are only for information, and aren't settled, since the energy of one of its two charges isn't. At a charge of −1 the defect can capture a hole from the valence-band top, which frees 1.83 eV. The atoms then move, by 4.0 amu^½ Å in mass-weighted distance, and give 0.45 eV to phonons, so the emission peaks at 1.38 eV. Of that relaxation, 0.27 eV is the correction for the cell's size, mostly for the ions' polarisation beyond it. The motion and its forces are only those within the cell. By the forces that set off that motion, the phonons' mean energy is 75 meV. That makes the band 0.43 eV wide at half its height in the cold, and 0.46 eV at 300 K. The classical barrier to capture and the Huang–Rhys factor are too sensitive to the small forces that were left on the initial structure to be given. Any error in HSE06's gap passes into these energies. Stiff modes rule the phonons' mean energy, and far softer ones the atoms' motion, so a Huang–Rhys factor made from that energy couldn't be trusted. The hole is taken from its band's edge, though by this method it first traps itself in this crystal, by 0.61 eV, which would lower the zero-phonon line by as much. In our tests in GaN, this method's emission peaks were 0.15 to 0.9 eV too low.", "This method gives each carrier all of its band edge's move from r²SCAN to HSE06, or none of it, though a carrier may really take a part. Carriers that several atoms near the defect share are given none, which may leave the calculated state too low at a charge of +1 and 0. So the energy at a charge of +1 or 0 turns on that, and isn't settled. That leaves the list of stable charges, the formation energy in mid-gap and the levels (+1/0) and (0/−1) unsettled.", "These numbers aren't settled, and are only for information. In mid-gap the formation energy came out at 4.61 eV.", "No growth is in equilibrium with so unstable a crystal. Its own atoms' chemical potentials are on average 0.08 eV higher than those that are used, and one element's may be many times that, which would shift the formation energies, but not the levels.", "With two or more holes, this defect may have a lower structure than the search found, since the atoms around it can then bond or move in more ways than were tried. So the values that this is likeliest to change aren't given, and the others are for the structures that were found."]}, "run_times": {"this_property": ["Our DFT code, r²SCAN single point (8 atoms, 5×5×5 k-mesh): 5 s on 4 vCPUs (Intel Xeon 6975P-C).", "Our DFT code, HSE06 single point with band energies (8 atoms, 6×6×6 k-mesh, bands at 2 k-points): 30 s on 16 vCPUs (AMD EPYC).", "Our DFT code, r²SCAN single point with band energies (8 atoms, 6×6×6 k-mesh, bands at 4 k-points): 11 s on 4 vCPUs (Intel Xeon Platinum 8175M).", "Our DFT code, r²SCAN DFPT Γ-point phonons, permittivity and Born charges with their ground state (8 atoms, 245 k-points, further k-points of its own for the field's response): 1.9 min on 4 vCPUs (Intel Xeon 6975P-C).", "pydefect, finite-size charge corrections, 21 runs: 1 to 3 s each on 4 vCPUs (AMD EPYC), summing to 50 s.", "Our DFT code, r²SCAN relaxation of a supercell's atoms, to compare its spins, 2 runs (64 atoms, 1 k-point): 41 s (2 steps) and 9.7 min (spin-polarised, 12 steps) on 4 vCPUs (Intel Xeon).", "Its runs, timed or not, include those on the perfect crystal, and any on an element, but not those behind its hull of competing phases."]}}